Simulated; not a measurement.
{"formula": "MgTaVO6", "space_group": "P4_2nm", "property": "electric field gradients and quadrupole couplings", "method": {"name": "r²SCAN", "program": "dft", "known_error": "In our tests on 74 crystals, 83 quadrupole couplings of various elements lay typically 10% from the measured ones, and within 25% four times in five, though small ones can be far off."}, "notes": ["The gradients are for atoms at rest. Vzz is the tensor's principal value of largest size. A coupling is the size of eQVzz/h, for the isotope's tabulated quadrupole moment Q (Stone, IAEA, INDC(NDS)-0833, 2021). A site's number counts its element's sites in the structure's order.", "Spin–orbit coupling is left out, which can move the gradients at and beside Ta. In our tests it moved some heavy elements' by next to nothing, and Bi's in Bi₂Se₃ by over half.", "The remaining notes are on the crystal's structure and ground state.", "The gap in r²SCAN is typically 20 to 30% too narrow, by our tests."], "caution": "Some of these results are doubtful; see the notes after them.", "values": {"sites": {"Mg": {"Vzz_1e21_V_per_m2": 0.34, "asymmetry": 0.35, "isotope": "25Mg", "quadrupole_coupling_size_MHz": 1.64, "highest_NQR_line_MHz": 0.48}, "Ta": {"Vzz_1e21_V_per_m2": 5.5, "asymmetry": 0.52, "isotope": "181Ta", "quadrupole_coupling_size_MHz": 421, "highest_NQR_line_MHz": 87.7}, "V": {"Vzz_1e21_V_per_m2": 1.61, "asymmetry": 0.32, "Vzz_axis": "at right angles to c (towards a neighbouring O)", "isotope": "51V", "quadrupole_coupling_size_MHz": 2.02, "highest_NQR_line_MHz": 0.429}, "O1": {"Vzz_1e21_V_per_m2": 1.62, "asymmetry": 0.25, "isotope": "17O", "quadrupole_coupling_size_MHz": 1.0, "highest_NQR_line_MHz": 0.297}, "O2": {"Vzz_1e21_V_per_m2": 2.64, "asymmetry": 0.96, "isotope": "17O", "quadrupole_coupling_size_MHz": 1.63, "highest_NQR_line_MHz": 0.434}, "O3": {"Vzz_1e21_V_per_m2": 3.96, "asymmetry": 0.65, "isotope": "17O", "quadrupole_coupling_size_MHz": 2.45, "highest_NQR_line_MHz": 0.687}}}, "structure": {"cell": {"a": 4.637, "c": 8.896}, "sites": [["Mg", "2a", 0, 0, 0], ["Ta", "2a", 0, 0, 0.3328], ["V", "2a", 0, 0, 0.6686], ["O", "4c", 0.1866, 0.1866, 0.513], ["O", "4c", 0.1978, 0.1978, 0.8217], ["O", "4c", 0.2109, 0.2109, 0.1792]], "relaxed_in": "r²SCAN", "starting_structure": "a calculated one from the Alexandria database"}, "ground_state": {"method": "r²SCAN", "program": "dft", "energy_above_hull_meV_per_atom": 96, "magnetic_order": "none"}, "notes_on_the_results": {"notes": ["By Löwdin's projections, V's d orbitals hold 3.08 electrons, and dxy + dx²−y² − (dxz + dyz)/2 − dz² is −0.05, with z along the axis of Vzz. These counts move charge from anions to cations, so they compare only between sites with like neighbours, and to about 0.03 electron. A positive imbalance makes Vzz more positive, but uneven p orbitals, which aren't counted, often outweigh it.", "Where the asymmetry is near 1, Vzz's sign and axis say little."]}, "run_times": {"this_property": ["r²SCAN single point with electric field gradients (18 atoms, 192 k-points): 19 s on 4 vCPUs (AMD EPYC).", "r²SCAN single point (18 atoms, 192 k-points): 25 s on 4 vCPUs (AMD EPYC).", "Together these used 2.9 vCPU-minutes."]}}